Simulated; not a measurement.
{"formula": "ScNbB4", "space_group": "P6/mmm", "property": "relaxed structure and formation energy", "method": {"name": "r²SCAN", "program": "dft", "known_error": "On alloys and other crystals with few anions or none in our tests, it missed measured formation enthalpies by 0.05 eV per atom and volumes by 1.5% on average. Its competing phases and elements may have used any of our builds. Put on one zero, their energies agreed within 0.13 meV per atom in nine of ten, but about one magnetic run in fifty ended in another state."}, "notes": ["A learned potential took the relaxation's first steps, and DFT finished it. No distortion of lower symmetry was looked for, except any that an order of spins or orbitals brings, so the crystal may be unstable against one.", "The hull is built from a list of measured and predicted phases of these elements, in the same method. Most of those were relaxed by a learned potential and then loosely by DFT, which in a few left the potential's cell as it was.", "In our tests the cohesive energies of 22 transition metals missed by 0.4 eV per atom on average, and a compound carries its elements' errors in proportion.", "The states at the Fermi level are averaged over about 0.1 eV.", "The formation energy is relative to hcp Sc (ferromagnetic in r²SCAN, unlike the real metal; the moments lower that metal by about 40 meV per Sc atom), bcc Nb and α-rhombohedral B."], "structure": {"cell": {"a": 3.091, "c": 6.899}, "sites": [["Sc", "1a", 0, 0, 0], ["Nb", "1b", 0, 0, 0.5], ["B", "4h", "1/3", "2/3", 0.2548]], "relaxed_in": "r²SCAN", "before_relaxation": {"source": "a calculated one from the Open Quantum Materials Database", "space_group": "P6/mmm", "cell": {"a": 3.098, "c": 6.892}, "sites": [["Sc", "1a", 0, 0, 0], ["Nb", "1b", 0, 0, 0.5], ["B", "4h", "1/3", "2/3", 0.2538]]}}, "values": {"formation_energy_eV_per_atom": -0.943, "energy_above_hull_meV_per_atom": 28, "cohesive_energy_eV_per_atom": 6.81, "band_gap_eV": 0.0, "states_at_fermi_level_per_eV_per_atom": 0.15, "unenhanced_sommerfeld_coefficient_mJ_per_K2_per_mol_of_atoms": 0.35, "density_g_per_cm3": 5.27, "volume_Å3_per_atom": 9.52, "magnetic_order": "none", "dimensions_of_bonding": 3, "is_polar": false, "nearest_neighbours_Å": {"B–B": 1.78, "Nb–B": 2.46, "Sc–B": 2.51}, "neighbours": {"Sc": "12 B at 2.51 Å, 6 Sc at 3.09 Å and 2 Nb at 3.45 Å", "Nb": "12 B at 2.46 Å, 6 Nb at 3.09 Å and 2 Sc at 3.45 Å", "B": "3 B at 1.78 Å, 3 Nb at 2.46 Å and 3 Sc at 2.51 Å"}, "lowest_mixture_of_other_formulas": [{"formula": "Sc2NbB6", "space_group": "P6/mmm", "share_of_atoms": 0.5, "formation_energy_eV_per_atom": -0.956, "structure_is_from": "Alexandria"}, {"formula": "ScNb2B6", "space_group": "P6/mmm", "share_of_atoms": 0.5, "formation_energy_eV_per_atom": -0.899, "structure_is_from": "Alexandria"}], "energy_above_that_mixture_meV_per_atom": -15}, "notes_on_the_results": {"notes": ["The crystal lies 28 meV per atom above another structure of this formula, one from our own calculations in space group P6/mmm too but with its atoms arranged differently. That structure has a formation energy of −0.970 eV per atom and 9.5 Å³ per atom, and is listed with 18 atoms in its primitive cell. On its own mesh of k-points, that structure's gap is zero in r²SCAN.", "No lower state came from starting with parallel spins.", "Its electrons could fill whole bands, but these overlap the next by at least 0.80 eV."]}, "run_times": {"relaxation_and_ground_state": ["The learned potential PET-MAD, first guess at the structure, which DFT may not use (6 atoms): 11 s on 4 vCPUs (AMD EPYC).", "r²SCAN single point, 5 runs (6 atoms): from 7 s (256 k-points, spin-polarised) to 13 s (1,792 k-points) on 4 vCPUs (Intel Xeon), summing to 49 s.", "r²SCAN relaxation (6 atoms, 864 k-points, 5 steps): 18 s on 4 vCPUs (Intel Xeon).", "r²SCAN single point with band energies (6 atoms, 1,014 k-points, bands at 300 k-points): 10 s on 4 vCPUs (Intel Xeon).", "Together these used 5.9 vCPU-minutes."]}}